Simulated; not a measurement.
{"formula": "BaSrGe3", "space_group": "Cmcm", "property": "plasma frequency and Fermi velocity", "method": {"name": "r²SCAN", "program": "The DFT code and BoltzTraP2 26.3.1", "known_error": "In our tests on 28 metals, its plasma frequencies missed the measured ones by 13% in the median and were mostly too high, most of all in the magnets Fe and FeSn, at 1.7 and 2.6 times the measured."}, "notes": ["BoltzTraP2 interpolated the bands from 371 irreducible k-points. The sums over the Fermi surface are at 300 K, without spin–orbit coupling. The plasma frequency is Drude's, unscreened. All electrons are taken to have one mean free path λ, which isn't calculated. Correlations that make electrons heavier are left out."], "values": {"plasma_frequency_eV": 3.26, "rms_fermi_velocity_1e5_m_per_s": 4.45, "resistivity_times_mean_free_path_1e-16_ohm_m2": 23.4, "lowest_plasma_frequency_eV": 2.09, "highest_plasma_frequency_eV": 4.55, "resistivity_times_mean_free_path_along_best_axis_1e-16_ohm_m2": 12.8, "resistivity_times_mean_free_path_along_worst_axis_1e-16_ohm_m2": 44.8}, "structure": {"cell": {"a": 4.909, "b": 27.798, "c": 4.208}, "sites": [["Ba", "4c", 0, 0.0745, 0.25], ["Sr", "4c", 0, 0.7976, 0.25], ["Ge", "4c", 0, 0.3757, 0.25], ["Ge", "4c", 0, 0.4747, 0.25], ["Ge", "4c", 0, 0.6791, 0.25]], "relaxed_in": "r²SCAN", "starting_structure": "a calculated one from the Alexandria database"}, "ground_state": {"method": "r²SCAN", "program": "dft", "energy_above_hull_meV_per_atom": 53, "magnetic_order": "none"}, "notes_on_the_results": {"notes": ["The plasma frequency is 4.55 eV along c, 2.61 along a and 2.09 along b, with a root mean square of 3.26. On their own k-mesh, these sums have 0.59 states per eV and atom at the Fermi level.", "The resistivity times λ is 12.8 × 10⁻¹⁶ Ω m² along c, 36.3 along a and 44.8 along b, with a harmonic mean of 23.4."]}, "run_times": {"this_property": ["r²SCAN single point with band energies, 5 runs (10 atoms, 168 k-points): from 10 s (bands at 65 k-points) to 30 s (bands at 320 k-points) on 16 vCPUs (AMD EPYC), summing to 97 s.", "BoltzTraP2, band interpolation and Boltzmann transport, 3 runs (10 atoms, 5 bands): from 3 s (65 irreducible k-points) to 4 s (371 irreducible k-points) on 4 vCPUs (AMD EPYC), summing to 10 s.", "Together these used 27 vCPU-minutes."]}}